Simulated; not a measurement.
{"formula": "Zr3AlN", "space_group": "Cmcm", "property": "dilute substitutional solute", "of": {"solute": "As"}, "method": {"name": "r²SCAN supercell, relaxed in a fixed cell and corrected for its strain", "program": "dft", "known_error": "In pure non-magnetic metals, plain r²SCAN missed 22 measured heats of solution by 0.13 eV on average and up to 0.5, 32 changes of volume by 0.6 Å³ and up to 3.8, with transition metals' the worst, and 18 bindings with a vacancy by 0.07 eV and up to 0.2, and all three heats at saturation were 0.3 to 0.7 eV too high; no compound was checked."}, "notes": ["One atom of As took the place of one of Al or N or Zr in a supercell of 60 atoms that repeats every 10.1 Å, and the atoms were relaxed in the fixed cell. Each of four unlike sites was calculated.", "An element's sites are numbered in the order in which the structure lists them."], "values": {"replaces": "Al", "heat_of_solution_from_its_element_eV": -2.99, "chemical_potential_of_the_replaced_atom_for_that_heat_from_its_element_eV": -1.34, "heat_of_solution_at_saturation_eV": 0.14, "change_of_volume_Å3_per_solute_atom": -4.2}, "structure": {"cell": {"a": 3.37, "b": 11.54, "c": 8.996}, "sites": [["Zr", "4c", 0, 0.0451, 0.25], ["Zr", "8f", 0, 0.3733, 0.0422], ["Al", "4c", 0, 0.7474, 0.25], ["N", "4a", 0, 0, 0]], "relaxed_in": "r²SCAN", "starting_structure": "a calculated one from the Materials Project"}, "ground_state": {"method": "r²SCAN", "program": "dft", "energy_above_hull_meV_per_atom": 0, "magnetic_order": "none"}, "notes_on_the_results": {"notes": ["Its heat of solution on Al is −2.99 eV, counted from black As (space group Cmce, not its usual form), so dissolving it gives off heat. That is for the growth of the host that favours the solute most, with a chemical potential, counted from the element at 0 K, of −1.34 eV for Al, in equilibrium with elemental Zr and solid Zr₂N from the Materials Project. The heat would be −1.20 eV on N, 1.57 eV on Zr2 and 2.34 eV on Zr1, in the growth that favours each. So those differences needn't be site preferences. The As prefers the site of Al to that of N by 1.89 eV where the host is grown poorest in Al, the site of Al to that of N by 1.69 eV where it is poorest in N, and the site of Al to that of N by 1.92 eV where it is poorest in Zr. At saturation the heat on Al is 0.14 eV, with chemical potentials, counted from the elements at 0 K, of −2.60 eV for As and −0.81 eV for Al, in equilibrium with solid Zr₃AsN from Alexandria. That heat depends on how stable solid Zr₃AsN really is, for which only a predicted structure was used. The higher the heat at saturation, the less dissolves.", "With the As on Al, relaxing moves the nearest atoms: 9 Zr by between 0.05 Å inwards and 0.06 Å outwards; 2 Al by 0.15 Å outwards. The As stays on the site, and as nearest neighbours has 9 Zr at 2.82 to 3.51 Å and 2 Al at 3.52 Å. By the cell's stress and the host's bulk modulus, each atom of As would shrink the crystal by 4.2 Å³, or 24% of a mean atom's volume. This state has no moments, and no run started with one on the solute.", "On N the As would change the volume by +19.2 Å³, and has 6 Zr at 2.51 to 2.53 Å. On Zr2 it would change the volume by +0.4 Å³, ends 0.73 Å off the site, and has 3 Al at 2.52 to 2.90 Å, 2 Zr at 2.81 Å and 2 N at 2.91 Å. On Zr1 it would change the volume by +1.1 Å³, ends 1.15 Å off the site, and has 2 Al at 2.44 Å.", "No site between the atoms was calculated. Each cell was relaxed again after the As had been pushed 0.3 Å off its place, so that no symmetry could hold it. That gained no more than 0.02 eV. A lower form may still have been missed. Zero-point motion and the entropy of vibrations are left out."]}, "run_times": {"this_property": ["Choice of a supercell: 2 s on 16 vCPUs (Intel Xeon).", "r²SCAN single point, 3 runs (10 atoms, 864 k-points): 15 to 42 s each on 4 vCPUs (AMD EPYC), summing to 99 s.", "r²SCAN relaxation in a fixed cell, 12 runs (60 atoms, 16 k-points): from 22 s (4 steps) to 70 s (6 steps) on 16 vCPUs (AMD EPYC), summing to 8.2 min.", "r²SCAN single point, 8 runs (60 atoms): from 30 s (16 k-points, spin-polarised) to 2.7 min (144 k-points) on 16 vCPUs (AMD EPYC), summing to 11 min.", "Together these used 5.3 vCPU-hours.", "Its runs, timed or not, include those on the perfect crystal, but not any shared ones behind its elements' energies and its competing phases."]}}